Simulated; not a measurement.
{"material": "amorphous SiO₂/largely crystalline HfO₂ with an oxide layer of 75% Ta and 25% Sr", "family": "dipole layers between amorphous silica and largely crystalline hafnia", "design": {"dopant": "Ta", "codopant": "Sr", "share": 25}, "added_cations_1e14_per_cm2": {"Sr": 1.81, "Ta": 5.44}, "method": "Learned potentials made this structure. NEP89 quenched the two films, and PET-MAD relaxed them, and then, with every mass set to 25 u, melted the middle of the stack at 5000 K, held it at 3200 K for 4.5 ps, cooled it to 1400 K in 9 ps and then to 100 K, and relaxed it. r²SCAN at 500 eV (PAW, Γ point, dipole correction) then relaxed it for up to 12 steps, towards 0.12 eV/Å. Atoms tagged 0 stayed where the potentials put them, and those tagged 2 moved as one body. The undoped stacks' and crystalline oxides' values were calculated beforehand in the DFT code, with the same PAW files. A threshold shift is the vacuum step of a blank, which is the same stack with a layer of HfO₂, less this stack's.", "check_against_measurements": "This method missed its check: for six elements, differences between mean shifts were 0.32 V off, where 0.25 was allowed and predicting no change gives 0.44. That supports a large change's direction, and not its size. The other quantities are unchecked. Measured with Sr alone, in other stacks: the most negative of five caps of unknown dose (Kirsch et al., Applied Physics Letters, 2008), whose shifts were 0.25 to 0.6 V in size (Sivasubramani et al., VLSI Symposium 2007).", "limits": "There is no silicon channel, gate metal or fixed charge, and the layer was put at the interface by hand. The potentials have no explicit long-range electrostatics. PET-MAD's energies favour large dipoles more than r²SCAN's do, so it probably exaggerates differences between layers. The slab's free faces can set its gap. The melt's height is fixed by an assumed volume for each oxide, which the added thickness mostly repeats.", "note": "This is one small glass. Its step scatters from glass to glass by 0.6 to 1.2 V, depending on the layer, so only the mean of many is a prediction. A state's shares are as the DFT code divides it among the atoms, and another division would give other shares.", "zero_of_the_shifts": "The blank only adds HfO₂ to HfO₂, which should shift nothing, yet its vacuum step lies 0.26 ± 0.05 V from that of the stack with no layer, for an unknown cause. So the zero of these shifts is unsure by about that much, and those from the blank were mostly more negative than the measured ones.", "threshold_shift_of_all_cells_V": {"mean": -0.465, "standard_error": 0.065, "cells": 127, "mean_from_the_stack_with_no_layer": -0.205}, "r2SCAN": {"vacuum_step_hafnia_less_silica_eV": -1.514, "slab_gap_eV": 3.88, "highest_filled_state_shares": {"O": 0.95, "Si": 0.02, "Hf": 0.01, "Ta": 0.01, "Sr": 0.0}, "lowest_empty_state_shares": {"O": 0.36, "Si": 0.0, "Hf": 0.15, "Ta": 0.48, "Sr": 0.0}, "threshold_shift_V": -0.263, "largest_force_left_eV_per_angstrom": 0.118, "dopants": {"Sr": {"effective_coordination_number": 5.37, "oxygen_bond_angstrom": 2.539, "share_of_its_oxygens_on_Si": 0.22, "share_of_its_oxygens_on_Hf": 0.78}, "Ta": {"effective_coordination_number": 5.11, "oxygen_bond_angstrom": 1.941, "share_of_its_oxygens_on_Si": 0.3, "share_of_its_oxygens_on_Hf": 0.67}}, "Si_O_Si_bridges": 42, "oxygens_on_one_Si": 12, "O_O_bonds": 0}, "structure_from_the_learned_potentials": {"cell_angstrom": [10.5, 10.5, 30.0], "elements": "O O Si O Si Si Si O O O O Si O O O O O O O Si O Si O Si O Si Si O O Si O Si O O O O O Si O O Si O Si Si O O Si O O O O Si Si O O O Si O Si O O O O O O O O Si O Si Si O O O O O Hf O O Hf Hf Hf O O Hf O O O O O Hf O O Hf Hf Hf Hf O O O O O Hf O Hf O O O Hf O O O O O O O Hf Hf Hf Hf Hf O Hf Hf O O O O O O Hf O O Hf O O O Hf O O Hf O O O O Ta O O Ta Ta O O O O Ta O Ta Sr O O O O O O O O O Sr Ta", "tags": "1010111001001001011010101001001001000011101110100000010011100111011000101121211111112112222112121211112112212112222211111121211111112111122111111111111111111111111111111", "positions_angstrom": [[3.6, 1.39, 10.062], [4.858, 1.587, 7.665], [4.991, 6.922, 9.549], [4.294, 5.002, 6.743], [0.783, 3.806, 11.555], [3.286, 2.183, 11.449], [5.582, 8.006, 13.994], [9.667, 4.363, 6.147], [8.791, 8.791, 8.291], [10.245, 3.736, 10.295], [9.619, 6.216, 7.811], [8.195, 3.984, 6.768], [4.277, 6.125, 10.773], [8.882, 0.385, 5.196], [7.023, 5.058, 6.412], [0.01, 3.856, 12.966], [2.601, 3.229, 5.931], [3.817, 1.336, 12.683], [7.954, 2.526, 10.761], [2.325, 1.642, 6.032], [4.588, 6.83, 16.983], [7.65, 1.052, 6.042], [3.928, 7.98, 14.152], [9.894, 7.629, 8.547], [5.847, 8.874, 12.665], [5.708, 5.776, 7.0], [1.197, 8.036, 6.271], [9.707, 6.294, 12.422], [0.794, 8.129, 7.869], [0.125, 5.529, 6.717], [5.751, 8.248, 10.1], [8.999, 10.402, 8.296], [2.305, 1.253, 7.635], [4.978, 4.68, 19.043], [0.942, 1.291, 5.29], [7.701, 0.554, 7.594], [5.988, 5.991, 8.587], [3.509, 1.893, 8.542], [7.172, 10.395, 11.062], [7.861, 7.801, 11.434], [3.395, 5.104, 11.71], [0.524, 9.231, 5.419], [6.658, 8.863, 11.29], [4.2, 1.282, 14.264], [0.981, 7.975, 13.578], [8.339, 3.732, 8.365], [10.2, 7.043, 13.752], [3.242, 3.494, 8.552], [4.696, 9.592, 7.108], [5.389, 7.23, 6.338], [7.774, 2.646, 5.989], [4.857, 0.524, 6.407], [4.173, 8.086, 7.016], [8.15, 5.239, 10.597], [3.883, 7.493, 8.509], [3.593, 0.827, 5.423], [8.659, 3.8, 9.964], [5.778, 6.413, 14.041], [8.886, 6.62, 11.1], [1.544, 5.079, 7.377], [6.196, 0.616, 5.508], [9.28, 0.9, 12.446], [1.831, 5.027, 11.256], [9.979, 7.253, 10.094], [0.556, 6.672, 5.65], [9.297, 0.488, 9.773], [3.457, 5.326, 13.292], [10.387, 0.167, 5.776], [2.803, 8.039, 6.155], [2.924, 4.26, 7.146], [8.414, 0.958, 11.052], [10.269, 0.291, 7.386], [5.031, 2.726, 21.166], [8.43, 0.912, 21.934], [6.023, 4.462, 22.98], [6.952, 1.014, 18.865], [1.749, 6.208, 23.957], [4.918, 6.2, 21.592], [1.943, 6.54, 18.375], [1.501, 6.409, 20.278], [3.505, 8.202, 18.113], [5.881, 2.939, 19.164], [2.95, 0.931, 20.197], [8.431, 7.835, 22.016], [9.434, 0.96, 23.735], [7.411, 6.114, 20.328], [7.672, 7.684, 18.34], [6.022, 0.962, 22.988], [8.22, 2.709, 24.082], [3.078, 7.96, 23.918], [6.911, 6.214, 22.362], [9.592, 1.246, 17.797], [2.901, 8.056, 20.19], [1.749, 9.706, 23.961], [4.03, 7.988, 22.063], [6.912, 2.711, 22.362], [1.729, 2.582, 19.981], [8.218, 6.204, 24.077], [5.049, 2.389, 17.45], [0.364, 8.034, 20.761], [1.616, 9.485, 18.266], [2.272, 7.63, 15.973], [9.436, 4.46, 23.722], [2.429, 4.922, 16.158], [3.846, 6.094, 15.162], [3.074, 0.958, 23.908], [10.497, 2.702, 23.019], [8.895, 7.691, 14.444], [6.912, 9.712, 22.365], [8.519, 4.533, 21.927], [2.518, 6.31, 22.117], [8.217, 9.706, 24.088], [10.496, 6.207, 23.021], [10.496, 9.706, 23.03], [6.021, 7.962, 22.989], [0.709, 4.455, 24.795], [3.87, 4.504, 21.993], [3.934, 0.925, 22.017], [6.422, 9.499, 18.592], [6.112, 6.164, 18.24], [0.833, 6.204, 16.751], [4.873, 4.433, 15.772], [9.434, 7.96, 23.731], [8.879, 7.898, 20.032], [3.076, 4.462, 23.907], [4.636, 9.769, 17.759], [0.428, 1.033, 20.494], [2.487, 9.734, 22.1], [8.287, 3.504, 14.83], [5.268, 7.766, 19.187], [10.233, 9.941, 17.21], [4.963, 9.733, 21.509], [0.708, 0.96, 24.804], [9.002, 1.223, 19.71], [1.458, 10.374, 13.231], [7.862, 9.673, 17.093], [9.969, 5.96, 19.62], [1.748, 2.707, 23.955], [0.707, 7.954, 24.802], [7.361, 9.347, 20.418], [1.371, 9.762, 20.22], [2.317, 4.501, 20.478], [10.07, 3.22, 19.749], [2.584, 2.66, 22.095], [1.688, 2.446, 11.549], [2.282, 9.107, 14.562], [3.746, 10.326, 14.764], [7.483, 4.254, 18.451], [10.439, 0.635, 13.984], [8.69, 4.532, 19.908], [2.37, 2.889, 18.129], [7.245, 6.244, 16.438], [10.278, 4.474, 16.712], [6.439, 8.659, 15.208], [3.548, 3.306, 16.654], [0.352, 2.185, 14.945], [7.982, 7.893, 16.142], [6.174, 4.065, 13.669], [7.587, 2.825, 20.444], [4.087, 3.618, 11.469], [9.26, 10.396, 15.186], [5.7, 1.763, 14.454], [9.681, 9.678, 19.298], [9.952, 7.817, 16.881], [0.192, 5.837, 14.727], [1.146, 10.106, 15.714], [3.186, 2.257, 15.168], [7.334, 1.42, 16.195], [10.045, 3.909, 14.902]]}, "structure_after_r2SCAN": {"cell_angstrom": [10.5, 10.5, 30.0], "elements": "O O Si O Si Si Si O O O O Si O O O O O O O Si O Si O Si O Si Si O O Si O Si O O O O O Si O O Si O Si Si O O Si O O O O Si Si O O O Si O Si O O O O O O O O Si O Si Si O O O O O Hf O O Hf Hf Hf O O Hf O O O O O Hf O O Hf Hf Hf Hf O O O O O Hf O Hf O O O Hf O O O O O O O Hf Hf Hf Hf Hf O Hf Hf O O O O O O Hf O O Hf O O O Hf O O Hf O O O O Ta O O Ta Ta O O O O Ta O Ta Sr O O O O O O O O O Sr Ta", "tags": "1010111001001001011010101001001001000011101110100000010011100111011000101121211111112112222112121211112112212112222211111121211111112111122111111111111111111111111111111", "positions_angstrom": [[3.641, 1.348, 10.039], [4.858, 1.587, 7.665], [5.004, 6.931, 9.54], [4.294, 5.002, 6.743], [0.827, 3.773, 11.462], [3.331, 2.155, 11.412], [5.569, 7.901, 13.92], [9.667, 4.363, 6.147], [8.791, 8.791, 8.291], [10.275, 3.696, 10.218], [9.619, 6.216, 7.811], [8.195, 3.984, 6.768], [4.306, 6.127, 10.765], [8.882, 0.385, 5.196], [7.023, 5.058, 6.412], [0.055, 3.811, 12.87], [2.601, 3.229, 5.931], [3.869, 1.31, 12.639], [7.991, 2.505, 10.772], [2.325, 1.642, 6.032], [4.563, 6.721, 16.89], [7.65, 1.052, 6.042], [3.918, 7.873, 14.081], [9.894, 7.629, 8.547], [5.84, 8.83, 12.636], [5.708, 5.776, 7.0], [1.197, 8.036, 6.271], [9.744, 6.235, 12.369], [0.794, 8.129, 7.869], [0.125, 5.529, 6.717], [5.785, 8.252, 10.068], [8.999, 10.402, 8.296], [2.305, 1.253, 7.635], [4.87, 4.465, 18.774], [0.942, 1.291, 5.29], [7.701, 0.554, 7.594], [5.988, 5.991, 8.587], [3.509, 1.893, 8.542], [7.207, 10.376, 11.083], [7.875, 7.771, 11.439], [3.409, 5.07, 11.638], [0.524, 9.231, 5.419], [6.682, 8.844, 11.278], [4.243, 1.203, 14.216], [0.916, 7.995, 13.559], [8.339, 3.732, 8.365], [10.206, 6.974, 13.71], [3.242, 3.494, 8.552], [4.696, 9.592, 7.108], [5.389, 7.23, 6.338], [7.774, 2.646, 5.989], [4.857, 0.524, 6.407], [4.173, 8.086, 7.016], [8.177, 5.218, 10.571], [3.883, 7.493, 8.509], [3.593, 0.827, 5.423], [8.681, 3.777, 9.952], [5.772, 6.312, 13.913], [8.902, 6.601, 11.075], [1.544, 5.079, 7.377], [6.196, 0.616, 5.508], [9.341, 0.851, 12.427], [1.862, 4.995, 11.135], [9.997, 7.261, 10.091], [0.556, 6.672, 5.65], [9.322, 0.476, 9.767], [3.399, 5.256, 13.224], [10.387, 0.167, 5.776], [2.803, 8.039, 6.155], [2.924, 4.26, 7.146], [8.452, 0.935, 11.056], [10.269, 0.291, 7.386], [4.942, 2.558, 21.045], [8.322, 0.735, 21.835], [5.918, 4.277, 22.878], [6.917, 0.856, 18.754], [1.643, 6.024, 23.855], [4.823, 6.007, 21.474], [1.912, 6.381, 18.299], [1.429, 6.237, 20.182], [3.463, 8.058, 18.037], [5.823, 2.757, 19.037], [2.863, 0.751, 20.102], [8.33, 7.645, 21.912], [9.328, 0.775, 23.633], [7.307, 5.921, 20.214], [7.626, 7.533, 18.241], [5.916, 0.777, 22.885], [8.114, 2.525, 23.979], [2.972, 7.775, 23.816], [6.806, 6.03, 22.26], [9.572, 1.095, 17.729], [2.828, 7.885, 20.109], [1.643, 9.521, 23.858], [3.934, 7.802, 21.965], [6.806, 2.526, 22.26], [1.66, 2.415, 19.872], [8.112, 6.019, 23.975], [5.057, 2.19, 17.309], [0.287, 7.857, 20.681], [1.556, 9.318, 18.193], [2.268, 7.54, 15.911], [9.33, 4.275, 23.62], [2.422, 4.803, 16.089], [3.825, 5.974, 15.086], [2.968, 0.773, 23.806], [10.391, 2.517, 22.916], [8.861, 7.534, 14.401], [6.806, 9.527, 22.263], [8.421, 4.358, 21.83], [2.425, 6.12, 22.026], [8.111, 9.521, 23.986], [10.39, 6.023, 22.919], [10.39, 9.521, 22.928], [5.915, 7.777, 22.887], [0.603, 4.27, 24.693], [3.769, 4.322, 21.907], [3.83, 0.739, 21.922], [6.374, 9.354, 18.486], [6.049, 5.997, 18.13], [0.822, 6.094, 16.667], [4.87, 4.326, 15.678], [9.328, 7.775, 23.628], [8.818, 7.736, 19.938], [2.97, 4.277, 23.805], [4.575, 9.64, 17.714], [0.354, 0.87, 20.433], [2.396, 9.555, 22.009], [8.318, 3.422, 14.688], [5.223, 7.598, 19.102], [10.214, 9.792, 17.125], [4.867, 9.55, 21.409], [0.603, 0.775, 24.702], [8.948, 1.058, 19.626], [1.569, 10.334, 13.178], [7.847, 9.528, 17.013], [9.893, 5.794, 19.557], [1.642, 2.522, 23.853], [0.602, 7.77, 24.7], [7.287, 9.186, 20.32], [1.288, 9.594, 20.142], [2.256, 4.326, 20.365], [10.008, 3.058, 19.662], [2.488, 2.483, 21.998], [1.736, 2.419, 11.484], [2.321, 9.04, 14.514], [3.814, 10.233, 14.707], [7.422, 4.061, 18.351], [10.514, 0.524, 13.949], [8.61, 4.357, 19.818], [2.356, 2.717, 18.04], [7.204, 6.082, 16.363], [10.249, 4.386, 16.612], [6.4, 8.517, 15.173], [3.566, 3.196, 16.602], [0.373, 2.107, 14.87], [7.946, 7.738, 16.084], [6.199, 3.97, 13.581], [7.504, 2.658, 20.355], [4.128, 3.594, 11.407], [9.3, 10.266, 15.122], [5.746, 1.678, 14.393], [9.624, 9.519, 19.225], [9.93, 7.685, 16.815], [0.261, 5.761, 14.638], [1.175, 10.045, 15.655], [3.207, 2.164, 15.102], [7.392, 1.312, 16.093], [10.068, 3.83, 14.789]]}, "run_times": ["melt and quench of 2 cells with the learned potential PET-MAD, 64 runs (169 atoms): 2,132 to 3,980 s each on 4 vCPUs (AMD EPYC, Intel Xeon).", "r²SCAN relaxation, 128 runs (169 atoms): 130 to 752 s each on 16 vCPUs (AMD EPYC, Intel Xeon).", "HSE06 single point, 4 runs (169 atoms): 419 to 652 s each on 16 vCPUs (AMD EPYC)."]}